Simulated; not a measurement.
{"formula": "In2HfI6", "space_group": "R-3", "property": "band gap under pressure", "method": {"name": "r²SCAN+rVV10, from cells of slightly less and more volume with the shape and atoms relaxed, at 0 K", "program": "dft", "known_error": "In our tests of r²SCAN on nine mostly stiff crystals without moments, the gap's dE/d ln V was on average 1.0 eV from the measured one and its dE/dP 7 meV per GPa, though a soft crystal's error per GPa can be many times that."}, "notes": ["Its molecules, chains or layers are only weakly bound to one another, so the modulus, and any slope per GPa, is rough.", "The slopes leave out spin–orbit coupling, which can change them.", "The remaining notes are on the crystal's structure and ground state.", "The gap of a halide in r²SCAN+rVV10 is typically 25 to 35% too narrow, by our tests.", "With spin–orbit coupling a gap in r²SCAN+rVV10 is usually too narrow, so it needn't be nearer the real one than the gap without."], "caution": "Some of these results are doubtful; see the notes after them.", "structure": {"cell": {"a": 8.019, "c": 19.287}, "sites": [["In", "6c", 0, 0, 0.2969], ["Hf", "3a", 0, 0, 0], ["I", "18f", 0.0751, 0.3202, 0.0847]], "relaxed_in": "r²SCAN+rVV10", "starting_structure": "a calculated one, made by putting other elements into a structure from the Materials Project or the Crystallography Open Database and relaxing it with the learned potential PET-OMat"}, "values": {"gap_slope_with_pressure_meV_per_GPa": null, "gap_slope_with_log_volume_eV": null, "least_direct_gap_slope_with_log_volume_eV": null, "hydrostatic_bulk_modulus_GPa": 13.6}, "ground_state": {"method": "r²SCAN+rVV10", "program": "dft", "energy_above_hull_meV_per_atom": 12, "band_gap_eV": 1.98, "band_gap_with_spin_orbit_eV": 1.87, "magnetic_order": "none"}, "notes_on_the_results": {"notes": ["With 2% less and more volume (steps of 0.02 in ln V), and the shape and atoms relaxed, the pressure changes by +0.29 and −0.25 GPa, which is a bulk modulus of 13.6 GPa. Each 1% of volume changes a by 0.23% and c by 0.53%.", "The r²SCAN+rVV10 gap changes by −39 meV when squeezed and by +26 meV when stretched. Those make no single slope. The squeezed side alone gives a dE/d ln V of 1.95 eV and the stretched side 1.28, and neither counts as a result.", "The least direct gap changes by −22 meV when squeezed and by +12 meV when stretched. Those make no single slope. The squeezed side alone gives a dE/d ln V of 1.10 eV and the stretched side 0.61, and neither counts as a result.", "The remaining notes are on the crystal's structure and ground state.", "The crystal's relaxation moved far from the starting structure.", "The crystal lies 12 meV per atom above another structure of this formula, one from OQMD in space group P2_1/c."]}, "run_times": {"this_property": ["r²SCAN+rVV10 relaxation in a fixed cell, 7 runs (9 atoms, 5×5×5 k-mesh): from 6 s (3 steps) to 21 s (4 steps) on 16 vCPUs, summing to 78 s.", "r²SCAN+rVV10 single point with band energies, 3 runs (9 atoms, 3×3×3 k-mesh, bands at 15 k-points): 11 s each on 4 vCPUs (Intel Xeon), summing to 33 s.", "Together these used 23 vCPU-minutes."]}}